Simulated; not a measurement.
{"formula": "CaLaRh4", "space_group": "F-43m", "property": "Bader charges", "method": {"name": "r²SCAN, with Bader's analysis of the density", "program": "our DFT code", "known_error": "In our tests on over 100 crystals, our DFT code's and VASP's mean charges of an element differed by 0.01 e in the median, and by about 0.3 e at most, in perchlorates, where our DFT code's match a calculation with all the electrons."}, "notes": ["A Bader charge is not an oxidation state: in a salt it's usually smaller, and in an alloy it also counts how the atoms share the space.", "Our own script averages the atoms' charges, and gives any maximum of the density on a bond between two like atoms of a non-metal or metalloid to those atoms.", "Electrons between the atoms, as in an electride, count as an atom's unless the density has a maximum there."], "structure": {"cell": {"a": 7.592}, "sites": [["Ca", "4a", 0, 0, 0], ["La", "4c", 0.25, 0.25, 0.25], ["Rh", "16e", 0.6253, 0.6253, 0.6253]], "relaxed_in": "r²SCAN", "starting_structure": "a calculated one from the Alexandria database"}, "values": {"mean_charges_e": {"Ca": 1.33, "La": 1.42, "Rh": -0.69}, "mean_basin_volumes_Å3": {"Ca": 12.5, "La": 19.9, "Rh": 19.2}}, "ground_state": {"method": "r²SCAN", "program": "our DFT code", "energy_above_hull_meV_per_atom": 0, "magnetic_order": "none"}, "run_times": {"this_property": ["Our DFT code, r²SCAN single point with Bader charges (6 atoms, 9×9×9 k-mesh): 11 s on 4 vCPUs (AMD EPYC)."]}}